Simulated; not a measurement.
{"formula": "La3NiC4", "space_group": "C2/m", "property": "Bader charges", "method": {"name": "r²SCAN, with Bader's analysis of the density", "program": "our DFT code", "known_error": "In our tests on over 100 crystals, our DFT code's and VASP's mean charges of an element differed by 0.01 e in the median, and by about 0.3 e at most, in perchlorates, where our DFT code's match a calculation with all the electrons."}, "notes": ["Sites are numbered by element in the order of the structure's list, and are given only where an element's atoms differ by 0.05 e or more.", "A Bader charge is not an oxidation state: in a salt it's usually smaller, and in an alloy it also counts how the atoms share the space.", "Our own script averages the atoms' charges, and gives any maximum of the density on a bond between two like atoms of a non-metal or metalloid to those atoms.", "Electrons between the atoms, as in an electride, count as an atom's unless the density has a maximum there."], "structure": {"cell": {"a": 16.391, "b": 3.868, "c": 4.425, "beta": 99.68}, "sites": [["La", "2a", 0, 0, 0], ["La", "4i", 0.1758, 0, 0.7106], ["Ni", "2d", 0, 0.5, 0.5], ["C", "4i", 0.3373, 0, 0.7794], ["C", "4i", 0.4061, 0, 0.6574]], "relaxed_in": "r²SCAN", "starting_structure": "a calculated one from the Alexandria database"}, "values": {"mean_charges_e": {"La": 1.43, "Ni": -0.25, "C": -1.01}, "charges_of_unlike_sites_e": {"C1": -0.98, "C2": -1.04}, "mean_basin_volumes_Å3": {"La": 22.4, "Ni": 16.1, "C": 13.7}}, "ground_state": {"method": "r²SCAN", "program": "our DFT code", "energy_above_hull_meV_per_atom": 6, "magnetic_order": "none"}, "run_times": {"this_property": ["Our DFT code, r²SCAN single point with Bader charges (8 atoms, 675 k-points): 11 s on 16 vCPUs (AMD EPYC)."]}}